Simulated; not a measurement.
{"formula": "CsMgH3", "space_group": "R-3m", "property": "point defect", "of": {"defect": "interstitial Mg"}, "method": {"name": "r²SCAN supercell at one k-point, searched from several starting structures in PBEsol, corrected for its size, and set against HSE06's band edges", "program": "VASP 6.6.1, with our DFT code for the band edges and the permittivity, and pydefect 0.10.1 for the correction"}, "notes": ["Charges from +2 to 0 were calculated, in a supercell of 60 atoms whose images lie 10.3 Å apart. There, at one mean-value k-point, away from Γ, VASP relaxed seven defect structures with PBEsol, and then, with r²SCAN, the best at each charge that the defect held. A relaxation stops, often at its first step in the second functional, once it is predicted to gain under 4 meV more in the first or 8 meV in the second, and that gain is counted. One that runs out of steps may have up to 50 meV left. The size correction (after Kumagai and Oba) uses a static permittivity of 7.9.", "Only its likeliest places were calculated, so a lower one may have been missed. Only the nearest neighbours are listed, so longer bonds may be left out. HSE06 often makes so wide a gap too narrow, by a few tenths of an eV or, in the widest, by over 2 eV, so levels may lie further from one edge or both than is given, and one just inside the true gap may be missed. The edges' error also passes into the formation energies of charged states, and of those with a shallow or localised carrier.", "The remaining notes are on the crystal's structure and ground state.", "The measured crystal that matches it was made under high pressure, and may be only metastable at normal pressure.", "The gap in r²SCAN is typically 20 to 30% too narrow, by our tests."], "caution": "Some of these results are doubtful; see the notes after them.", "values": {"host_band_gap_eV": 3.67, "stable_charges": [2, 1, 0], "further_charges_may_be_stable": true, "transition_levels": [{"charges": "+2/+1", "above_valence_band_eV": 2.65, "below_conduction_band_eV": 1.03}, {"charges": "+1/0", "above_valence_band_eV": 3.06, "below_conduction_band_eV": 0.62}], "formation_energy_with_fermi_level_at_valence_band_top_eV": {"+2": -2.62, "+1": 0.03, "0": 3.09}, "formation_energy_with_fermi_level_in_mid_gap_eV": 1.06, "growth_for_these_energies": {"chemical_potentials_from_elements_at_0_K_eV": {"Mg": 0.0}, "in_equilibrium_with": ["elemental Mg", "solid Cs₄Mg₃H₁₀ from the Materials Project"]}, "unpaired_electrons": {"+2": 0, "+1": 1, "0": 0}, "capture_of_a_carrier": {"charge_before": 1, "captures": "hole", "zero_phonon_line_eV": 2.65, "relaxation_energy_eV": 0.87, "mean_phonon_energy_meV": 98, "huang_rhys_factor": null, "classical_barrier_to_nonradiative_capture_eV": 0.92, "emission_peak_if_radiative_eV": 1.78, "emission_width_at_300_K_eV": 0.7}}, "structure": {"cell": {"a": 6.232, "c": 22.249}, "sites": [["Cs", "3a", 0, 0, 0], ["Cs", "6c", 0, 0, 0.2132], ["Mg", "3b", 0, 0, 0.5], ["Mg", "6c", 0, 0, 0.3791], ["H", "9e", 0.5, 0, 0], ["H", "18h", 0.1362, 0.8638, 0.5591]], "relaxed_in": "r²SCAN", "starting_structure": "a measured one, of the deuterated compound, from the Crystallography Open Database"}, "ground_state": {"method": "r²SCAN", "program": "our DFT code", "energy_above_hull_meV_per_atom": 0, "magnetic_order": "none"}, "notes_on_the_results": {"notes": ["Aligned by the mean electrostatic potential, HSE06's valence-band top lies 0.41 eV below r²SCAN's, and its conduction-band bottom 0.02 eV above r²SCAN's, whose gap is 3.25 eV with the supercell's settings. Unless it is said below, a deep level stays put while those edges move, so its depth changes by that edge's shift.", "At a charge of +2, it has 3 H at 1.79 Å, and one Cs atom has moved 0.8 Å away from it. At a charge of +1, with one unpaired electron and 65% of the atoms' spin on one Mg and one Cs, it has 3 H at 1.88 Å, and one Cs atom has moved 1.2 Å away from it. At a charge of 0, it has 3 H at 1.77 to 1.99 Å, and one H atom has moved 1.4 Å off its site.", "By these energies the crystal can't form from H₂ at 1000 K and 1 bar (−0.71 eV for H), so the growth that needs the least of that gas is taken, whether or not it is the best.", "At a charge of +1 the defect can capture a hole from the valence-band top, which frees 2.65 eV. The atoms then move, by 4.8 amu^½ Å in mass-weighted distance, and give 0.87 eV to phonons, so the emission peaks at 1.78 eV. Of that relaxation, 0.31 eV is the correction for the cell's size, mostly for the ions' polarisation beyond it. The motion and its forces are only those within the cell. By the forces that set off that motion, the phonons' mean energy is 98 meV, and so the Huang–Rhys factor is 8.9. That makes the band 0.68 eV wide at half its height in the cold, and 0.70 eV at 300 K. The two states' parabolas cross 0.92 eV up, which is the classical barrier to capture without light. Any error in HSE06's gap passes into these energies. Stiff modes rule the phonons' mean energy, and far softer ones the atoms' motion, so that Huang–Rhys factor can't be trusted. The hole is taken from its band's edge, though by this method it first traps itself in this crystal, by 0.42 eV, which would lower the zero-phonon line by as much. In our tests in GaN, this method's emission peaks were 0.15 to 0.9 eV too low.", "No run was made at a negative charge, since the search stops where PBEsol shows no level of the defect's own for more electrons, so such a state isn't ruled out.", "With the Fermi level less than 1.31 eV above the valence-band top its energy is below zero, so it would form until it had pushed the Fermi level back.", "Another form of this crystal is 3 meV per atom lower, so this one may be unstable to a distortion that this supercell can't hold."], "on_the_method": {"known_error": "This sort of defect wasn't checked systematically, but donors' levels deeper than 0.1 eV were 0.4 eV from measured ones on average, and anion vacancies' 0.6 eV; formation energies were 0.5 eV off for Schottky and Frenkel pairs, nearly all in halides, and a like calculation of neutral oxygen vacancies was 0.8 eV off."}}, "run_times": {"this_property": ["Our DFT code, r²SCAN single point (15 atoms, 49 k-points): 6 s on 4 vCPUs (Intel Xeon).", "Our DFT code, HSE06 single point with band energies (15 atoms, 25 k-points, bands at 2 k-points): 21 s on 16 vCPUs (AMD EPYC).", "Our DFT code, r²SCAN single point with band energies (15 atoms, 108 k-points, bands at 4 k-points): 10 s on 4 vCPUs (Intel Xeon).", "Our DFT code, r²SCAN DFPT Γ-point phonons, permittivity and Born charges with their ground state (15 atoms, 49 k-points, further k-points of its own for the field's response): 17 s on 16 vCPUs (AMD EPYC).", "pydefect, finite-size charge corrections, 9 runs: 2 to 4 s each on 4 vCPUs (Intel Xeon), summing to 24 s.", "Its runs, timed or not, include those on the perfect crystal, and any on an element, but not those behind its hull of competing phases."]}}